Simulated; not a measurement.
{"formula": "Re4Si7", "space_group": "Cm", "property": "relaxed structure and ground state", "method": {"name": "RPBE", "program": "dft", "in_general": "The crystal is relaxed with density functional theory in a plane-wave PAW code, using RPBE, a GGA functional, with spin. DFT starts from a learned potential's guess (PET-MAD or PET-OMat) where that lies near the starting structure, and from the starting structure too where the guess goes far. A few collinear magnetic orders are tried wherever a moment survives, and the relaxation keeps the starting symmetry unless such an order lowers it. All this is at 0 K, for perfectly ordered crystals, without zero-point energy, spin–orbit coupling, a Hubbard U or long-range dispersion forces.", "caveats": ["The semiconductor called ReSi₂ lacks an eighth of that Si. This is Re₄Si₇, with those vacancies ordered."]}, "values": {"volume_Å3_per_atom": 14.08, "density_g_per_cm3": 10.1, "formation_energy_eV_per_atom": -0.38, "band_gap_eV": 0.0, "magnetic_order": "none"}, "structure": {"cell": {"a": 23.366, "b": 3.17, "c": 8.371, "beta": 92.82}, "sites": [["Re", "2a", 0, 0, 0], ["Re", "2a", 0.1161, 0, 0.8597], ["Re", "2a", 0.2456, 0, 0.7407], ["Re", "2a", 0.3711, 0, 0.6075], ["Re", "2a", 0.4969, 0, 0.4785], ["Re", "2a", 0.622, 0, 0.3697], ["Re", "2a", 0.7459, 0, 0.2571], ["Re", "2a", 0.8704, 0, 0.1146], ["Si", "2a", 0.038, 0, 0.2842], ["Si", "2a", 0.0776, 0, 0.5748], ["Si", "2a", 0.1741, 0, 0.1249], ["Si", "2a", 0.2031, 0, 0.4506], ["Si", "2a", 0.3285, 0, 0.313], ["Si", "2a", 0.3424, 0, 0.8921], ["Si", "2a", 0.4525, 0, 0.1849], ["Si", "2a", 0.5299, 0, 0.7792], ["Si", "2a", 0.5825, 0, 0.0738], ["Si", "2a", 0.6635, 0, 0.6772], ["Si", "2a", 0.7606, 0, 0.9711], ["Si", "2a", 0.7894, 0, 0.5462], ["Si", "2a", 0.9155, 0, 0.4152], ["Si", "2a", 0.9245, 0, 0.7917]], "relaxed_in": "RPBE", "starting_structure": "a calculated one from the Materials Project", "before_relaxation": {"space_group": "Cm", "cell": {"a": 23.299, "b": 3.159, "c": 8.344, "beta": 92.85}, "sites": [["Re", "2a", 0, 0, 0], ["Re", "2a", 0.1162, 0, 0.8603], ["Re", "2a", 0.2461, 0, 0.7404], ["Re", "2a", 0.3714, 0, 0.6063], ["Re", "2a", 0.4967, 0, 0.479], ["Re", "2a", 0.6219, 0, 0.3702], ["Re", "2a", 0.746, 0, 0.2569], ["Re", "2a", 0.8705, 0, 0.114], ["Si", "2a", 0.0378, 0, 0.2848], ["Si", "2a", 0.0777, 0, 0.5751], ["Si", "2a", 0.1742, 0, 0.1253], ["Si", "2a", 0.2032, 0, 0.4507], ["Si", "2a", 0.3285, 0, 0.3119], ["Si", "2a", 0.3433, 0, 0.8905], ["Si", "2a", 0.4525, 0, 0.1844], ["Si", "2a", 0.5306, 0, 0.7798], ["Si", "2a", 0.5824, 0, 0.0745], ["Si", "2a", 0.6639, 0, 0.6784], ["Si", "2a", 0.7619, 0, 0.9712], ["Si", "2a", 0.7896, 0, 0.5455], ["Si", "2a", 0.9153, 0, 0.4139], ["Si", "2a", 0.9261, 0, 0.7871]]}}, "notes_on_the_results": {"notes": ["Relaxed Re₄Si₇: space group Cm, 22 atoms in the primitive cell, 14.08 Å³ per atom, 10.10 g/cm³", "Neighbours: Re1, Re3, Re4 and Re7 have 8 Si at 2.42 to 2.61 Å and 4 Re at 3.01 to 3.23 Å. Re2 and Re5 have 8 Si at 2.50 to 2.62 Å and 4 Re at 3.01 to 3.23 Å. Re6 has 10 Si at 2.54 to 2.91 Å and 4 Re (1 at 3.09, 1 at 3.10 and 2 at 3.17 Å). Re8 has 9 Si at 2.51 to 3.04 Å and 4 Re (2 at 3.17, 1 at 3.20 and 1 at 3.22 Å). Si1, Si4 and Si9 have 5 Re at 2.50 to 2.60 Å and 5 Si at 2.56 to 2.78 Å. Si2 has 5 Re (1 at 2.51, 2 at 2.56 and 2 at 2.59 Å) and 5 Si (1 at 2.56, 2 at 2.62 and 2 at 2.66 Å). Si3 has 5 Re (2 at 2.52, 1 at 2.54 and 2 at 2.91 Å) and 5 Si (2 at 2.68, 1 at 2.78 and 2 at 2.92 Å). Si5, Si7, Si10, Si12 and Si13 have 5 Re at 2.50 to 2.70 Å and 4 Si at 2.65 to 2.71 Å. Si6 has 4 Re (3 at 2.51 and 1 at 2.54 Å) and 4 Si (2 at 2.59 and 2 at 2.66 Å). Si8 has 5 Re (2 at 2.56, 1 at 2.60 and 2 at 2.62 Å) and 5 Si (2 at 2.62, 1 at 2.70 and 2 at 2.93 Å). Si11 has 4 Re (1 at 2.44, 2 at 2.51 and 1 at 2.78 Å) and 4 Si (2 at 2.59 and 2 at 2.92 Å). Si14 has 4 Re (1 at 2.42, 2 at 2.50 and 1 at 3.04 Å) and 4 Si (2 at 2.66 and 2 at 2.93 Å).", "Formation energy: −0.380 eV per atom, from hcp Re (space group P6_3/mmc) and Si (space group Fd-3m).", "Magnetism: no moments. No lower state came from starting with parallel spins.", "Band gap (RPBE): none, as the valence and conduction bands overlap, by at least 0.15 eV. The density of states at the Fermi level, averaged over about 0.1 eV, is 0.05 per eV per atom."]}, "run_times": {"this_calculation": ["The learned potential PET-MAD, first guess at the structure, which DFT may not use (22 atoms): 14 s on 4 vCPUs (AMD EPYC).", "RPBE single point (22 atoms, 40 k-points, spin-polarised): 26 s on 4 vCPUs (AMD EPYC).", "RPBE single point, 4 runs (22 atoms): from 7 s (144 k-points, light settings) to 32 s (400 k-points) on 16 vCPUs (AMD EPYC), summing to 61 s.", "RPBE relaxation (22 atoms, 144 k-points, 7 steps): 81 s on 16 vCPUs (Intel Xeon).", "RPBE single point with band energies, 3 runs (22 atoms, 144 k-points): from 13 s (bands at 15 k-points) to 28 s (bands at 230 k-points) on 16 vCPUs (AMD EPYC), summing to 58 s.", "Together these used 56 vCPU-minutes."]}}